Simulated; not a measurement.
{"formula": "Gd3Pt2In3", "space_group": "P-62m", "property": "plasma frequency and Fermi velocity", "method": {"name": "r²SCAN", "program": "The DFT code and BoltzTraP2 26.3.1", "known_error": "In our tests on 28 metals, its plasma frequencies missed the measured ones by 13% in the median and were mostly too high, most of all in the magnets Fe and FeSn, at 1.7 and 2.6 times the measured."}, "notes": ["BoltzTraP2 interpolated the bands from 4752 irreducible k-points. The sums over the Fermi surface are at 300 K, without spin–orbit coupling. The plasma frequency is Drude's, unscreened. All electrons are taken to have one mean free path λ, which isn't calculated. Correlations that make electrons heavier are left out.", "These are the figures of the magnetic order that is given, and can change much with that order.", "The remaining notes are on the crystal's structure and ground state.", "r²SCAN can choose the wrong magnetic order in a metal."], "caution": "The crystal's structure or ground state is in some doubt; see the notes after the results.", "structure": {"cell": {"a": 7.709, "c": 3.704}, "sites": [["Gd", "3f", 0.4207, 0, 0], ["Pt", "2d", "1/3", "2/3", 0.5], ["In", "3g", 0.7693, 0, 0.5]], "relaxed_in": "r²SCAN", "starting_structure": "a calculated one from the Open Quantum Materials Database"}, "values": {"plasma_frequency_eV": 2.78, "rms_fermi_velocity_1e5_m_per_s": 3.44, "resistivity_times_mean_free_path_1e-16_ohm_m2": 25.2, "lowest_plasma_frequency_eV": 2.11, "highest_plasma_frequency_eV": 3.78, "resistivity_times_mean_free_path_along_best_axis_1e-16_ohm_m2": 15.1, "resistivity_times_mean_free_path_along_worst_axis_1e-16_ohm_m2": 37.8}, "ground_state": {"method": "r²SCAN", "program": "dft", "energy_above_hull_meV_per_atom": 26, "magnetic_order": "antiferromagnetic"}, "notes_on_the_results": {"notes": ["The plasma frequency is 2.11 eV in the ab plane and 3.78 along c, with a root mean square of 2.78. On their own k-mesh, these sums have 0.59 states per eV and atom at the Fermi level.", "The resistivity times λ is 37.8 × 10⁻¹⁶ Ω m² in the ab plane and 15.1 along c, with a harmonic mean of 25.2.", "The remaining notes are on the crystal's structure and ground state.", "A non-collinear magnetic order, of which none was calculated, is likely to be lower."]}, "run_times": {"this_property": ["r²SCAN single point with band energies, 28 runs (16 atoms, 512 k-points, spin-polarised): from 70 s (bands at 40 k-points) to 18 min (bands at 361 k-points) on 16 vCPUs, summing to 2.2 h.", "BoltzTraP2, band interpolation and Boltzmann transport, 5 runs (16 atoms): from 3 s (14 bands, 40 irreducible k-points) to 20 s (16 bands, 1,805 irreducible k-points) on 4 vCPUs (AMD EPYC), summing to 40 s.", "BoltzTraP2, band interpolation and Boltzmann transport (16 atoms, 16 bands, 4,752 irreducible k-points): 92 s on 32 vCPUs (AMD EPYC).", "Together these used 36 vCPU-hours."]}}